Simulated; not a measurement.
{"formula": "LiRu2O4", "space_group": "Pnma", "property": "band gap", "method": {"name": "HSE06, without phonons or spin–orbit coupling", "program": "dft", "known_error": "In our tests HSE06 left no gap in two magnets that are measured to have one of about 1 eV or more."}, "notes": ["The calculation keeps the crystal's symmetry, so it could miss a gap that needs orbitals or charges to order, or atoms to pair.", "Spin–orbit coupling, which is left out, can open a gap in a partly filled 4d or 5d shell.", "An atomic sphere holds only a third to three quarters of a 4d or 5d ion's spin.", "The remaining notes are on the crystal's structure and ground state.", "Without a U, r²SCAN can turn an insulating oxide or halide with moments into a metal.", "r²SCAN can give a metal moments that are too large, or that the real one lacks, and can choose the wrong order."], "caution": "Some of these results are doubtful; see the notes after them.", "structure": {"cell": {"a": 9.257, "b": 2.752, "c": 11.114}, "sites": [["Li", "4c", 0.2508, 0.25, 0.1061], ["Ru", "4c", 0.0602, 0.25, 0.3812], ["Ru", "4c", 0.0836, 0.25, 0.8931], ["O", "4c", 0.0931, 0.25, 0.5633], ["O", "4c", 0.2913, 0.25, 0.8401], ["O", "4c", 0.3828, 0.25, 0.5296], ["O", "4c", 0.4736, 0.25, 0.277]], "relaxed_in": "r²SCAN", "starting_structure": "a calculated one from the Materials Project"}, "values": {"band_gap_eV": 0.0, "sizes_of_the_largest_moments_within_atomic_spheres_μB": {"Ru": 0.89}}, "ground_state": {"method": "r²SCAN", "program": "dft", "energy_above_hull_meV_per_atom": 74, "band_gap_eV": 0.0, "magnetic_order": "antiferromagnetic", "kind_of_order_is_decided_in_this_method": false}, "notes_on_the_results": {"notes": ["HSE06's state is the lower of two that were found with the d or f orbitals filled differently, by 15 meV per atom.", "The remaining notes are on the crystal's structure and ground state.", "Another structure of this formula, one built by analogy with a form of LiFe₂O₄, in space group P6_3mc, lies 46 meV per atom below the crystal.", "The magnetic order is undecided, since the lowest states are too close to rank with confidence.", "The ground state leaves out spin–orbit coupling, which is strong on Ru, and can change or remove the moments, and with them the order and any gap."]}, "run_times": {"this_property": ["HSE06 single point with band energies (28 atoms, 72 k-points, bands at 9 k-points, spin-polarised): 5.2 min on 16 vCPUs (AMD EPYC).", "HSE06 single point with band energies (28 atoms, 72 k-points, bands at 9 k-points, spin-polarised): 2.3 min on 32 vCPUs (AMD EPYC).", "PBEsol+U single point, 5 runs (28 atoms, 10 k-points, spin-polarised): 20 to 40 s each on 4 vCPUs (Intel Xeon), summing to 2.2 min.", "PBEsol+U search for the lowest filling of the orbitals (28 atoms, 10 k-points, spin-polarised, light settings): 6.0 min on 4 vCPUs (Intel Xeon Platinum 8488C).", "Together these used 3.2 vCPU-hours."]}}